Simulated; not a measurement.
{"fragment": "NO", "formula": "NO", "face": "Co(0001)", "about": "Part of a network of reactions for the thermal atomic layer deposition of Co on itself. The slab was cut from the crystal at rev-vdW-DF2's lattice (a = 2.478, c = 4.003 Å), and is 6.0 Å thick, with its lowest 50% of atoms held. It's a magnet in rev-vdW-DF2, with up to 1.7 μB on an atom, and the learned potentials that proposed its structures take no spin. In rev-vdW-DF2's tests of this slab with Cl, CO and an adatom, a finer k-mesh than the energies' moved an energy of adsorption by up to 0.02 eV (1.2%), a wider cell (where the site was the same) by 0.01 eV (0.7%), and more held layers by 0.02 eV (0.9%), where the percentages are of those energies' mean size. r²SCAN+rVV10 makes the clean slab a stronger magnet than rev-vdW-DF2 does (1.80 μB an atom against 1.67), and can stand apart on it: counted from CH₄ and H₂, it puts a C atom 0.67 eV higher, against at most 0.13 on the pure metals without spin.", "method": "Plane-wave PAW DFT. rev-vdW-DF2 made the structures and vibrations, from starts that learned potentials proposed, and r²SCAN+rVV10, optB88-vdW and RPBE are single points on those structures. optB88-vdW is close kin to rev-vdW-DF2, so their agreement shows little, and RPBE has no dispersion, so it binds large fragments too weakly. A star marks what is adsorbed. Each fragment is alone in its cell on a clean face, where a film that grows is crowded and rough. Energies are electronic, with no zero-point energy unless they say so. The slab is Co64, with its lowest 32 atoms held, in a cell of 0.85 nm² by 22.5 Å, with a dipole correction. Its k-mesh is 2×2 shifted for structures and 3×3 shifted for energies, which are extrapolated from a Gaussian smearing of 0.2 eV. Each energy had a search for lower electronic states. rev-vdW-DF2's also tested for a magnet, and the other methods have spin only where it found one. Free molecules and solids were relaxed in rev-vdW-DF2 too, in cells and meshes of their own, and each method has one cutoff for them and the slab. Atoms count as bonded within 1.22 times the sum of their covalent radii plus 0.1 Å, and hollows of different stacking aren't told apart. Wavenumbers are with the slab held still, so by the reduced mass the stretch of a bond to one of its atoms is too low, by up to about half where that atom is much the lighter.", "search": "The learned potential PET-MAD relaxed 40 starts, which were made by docking it at random sites. It then tried 16 changes to the lowest. Another learned potential relaxed 48 more starts. DFT relaxed 4 of the proposed structures.", "known_errors": ["Against 9 binding energies of H, O and small molecules on Ru, Rh and Ir, derived from measurements, the mean absolute error was 0.33 eV (29% of the mean size) in rev-vdW-DF2, 0.49 (43%) in r²SCAN+rVV10, 0.33 (29%) in optB88-vdW and 0.29 (25%) in RPBE. In rev-vdW-DF2, all of them were too strong. RPBE's error is mostly that of NH₃ and two alkanes, which it binds too weakly or not at all. In rev-vdW-DF2, 7 differences between them of over 0.2 eV (0.61 on average) were 25% off, and 100% had the right sign. So rev-vdW-DF2 missed our pass mark (0.2 eV and 25%, with differences under 50% off and 85% right in sign). Trends between faces are barely tested. No measured case had a halogen, a precursor or a large ligand, or was on Mo or a compound.", "A random 75 early fragments were searched again, about three times as hard and from another seed. In rev-vdW-DF2 that found a state over 0.1 eV lower (3% of a mean formation energy) in 6 of them, by at most 0.8 eV. The larger ones among them had had about 50 to 65 starts on PET-MAD, where later ones have 112."], "first_starts_that_became_something_else_on_PET-MAD": {"N* + O*": 1}, "adsorption_energy_eV": {"reaction": "NO(g) → NO*", "unpaired_electrons_in_the_gas": 1, "rev-vdW-DF2": -2.67, "r²SCAN+rVV10": -2.39, "optB88-vdW": -2.6, "RPBE": -1.91, "range": "0.76 eV, 32% of their mean size (0.28 eV without RPBE)", "signs": "agree"}, "formation_energy_eV": {"reaction": "NH3(g) + H2O(g) → NO* + 2.5 H2(g)", "rev-vdW-DF2": 1.54, "r²SCAN+rVV10": 2.07, "optB88-vdW": 1.49, "RPBE": 2.18, "range": "0.69 eV, 38% of their mean size (0.58 eV without RPBE)", "signs": "agree"}, "desorption": {"about": "Whole, by detailed balance with an ideal gas, assuming that every collision sticks with no barrier, on 15 sites a nm². It may react sooner. The adsorbate's atoms vibrate harmonically on a rigid slab, with imaginary modes and those under 50 cm⁻¹ raised to that, which understates the entropy of what is loosely bound.", "°C": [200, 300, 400], "rev-vdW-DF2_zero_point_change_on_adsorbing_eV": 0.06, "free_energy_of_adsorption_at_10_Pa_eV": {"rev-vdW-DF2": [-1.44, -1.19, -0.95], "r²SCAN+rVV10": [-1.16, -0.92, -0.67], "optB88-vdW": [-1.37, -1.13, -0.88], "RPBE": [-0.68, -0.44, -0.19]}, "log10_rate_constant_per_s": {"rev-vdW-DF2": [-11.2, -6.4, -3.0], "r²SCAN+rVV10": [-8.2, -3.9, -0.9], "optB88-vdW": [-10.5, -5.8, -2.5], "RPBE": [-3.1, 0.3, 2.7], "range": [8.1, 6.7, 5.7], "range_without_RPBE": [3.0, 2.5, 2.1]}}, "in_rev-vdW-DF2": {"bonded": "N to 3 Co", "bonds_to_the_slab_Å": {"N1–Co(s)": [1.88, 1.88, 1.88]}, "own_bonds_Å": {"N1–O2": 1.22}, "bader_charge_e": -0.64, "bader_charges_e": {"N1": -0.24, "O2": -0.39}, "work_function_eV": {"clean": 5.21, "with_it": 5.49}, "d_band_centre_of_the_bonded_atoms_when_clean_eV": -1.39, "moment_of_the_cell_μB": {"clean": 106.89, "with_it": 105.06}, "largest_move_of_a_slab_atom_Å": 0.08, "wavenumbers_cm-1": "147 148 349 355 361 1446", "poses_and_their_eV_above_it_on_the_structures_mesh": [["N to 3 Co", 0.0], ["N to 3 Co", 0.13]], "structure_Å": "N1 0.00 0.00 1.26; O2 -0.01 0.01 2.48; Co(s) -1.26 -0.73 0.07; Co(s) 1.26 -0.73 0.07; Co(s) 0.00 1.46 0.07"}, "run_times": ["a search for a fragment's poses with the learned potential PET-MAD (66 atoms): 160 s on 16 vCPUs (AMD EPYC).", "relaxations with a learned potential, and not DFT (66 atoms): 2 s on one shared H100.", "rev-vdW-DF2 relaxation of a slab, 5 runs (64 to 66 atoms): 82 to 307 s each on 16 vCPUs (AMD EPYC, Intel Xeon).", "rev-vdW-DF2 single point on a slab, with a search for lower electronic states, 3 runs (64 to 66 atoms): 138 to 468 s each on 16 vCPUs (Intel Xeon).", "r²SCAN+rVV10 single point on a slab, with a search for lower electronic states, 2 runs (64 to 66 atoms): 241 to 777 s each on 16 vCPUs (AMD EPYC, Intel Xeon).", "optB88-vdW single point on a slab, with a search for lower electronic states, 2 runs (64 to 66 atoms): 264 to 277 s each on 16 vCPUs (Intel Xeon).", "RPBE single point on a slab, with a search for lower electronic states, 2 runs (64 to 66 atoms): 124 to 357 s each on 16 vCPUs (AMD EPYC, Intel Xeon).", "rev-vdW-DF2 force constants of an adsorbate by finite differences in the DFT code (66 atoms): 346 s on 16 vCPUs (Intel Xeon)."]}